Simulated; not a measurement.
{"formula": "NbSe2", "space_group": "P6_3/mmc", "property": "magnetic moments under pressure", "method": {"name": "r²SCAN+rVV10, from cells of slightly less and more volume with the shape and atoms relaxed, at 0 K", "program": "dft", "known_error": "In our tests of r²SCAN on three strongly magnetic metals, the net moment's fall with pressure was within 12% of the measured one in two of them, but three times too small in YFe₂, and in 29 crystals whose d ln m/d ln V was 1 or more, another meta-GGA found no magnetic order in half, and typically differed by a factor of two in the rest."}, "notes": ["Its molecules, chains or layers are only weakly bound to one another, so the modulus, and any slope per GPa, is rough.", "The remaining notes are on the crystal's structure and ground state.", "r²SCAN+rVV10 can give a metal moments that are too large, or that the real one lacks, and can choose the wrong order."], "caution": "Some of these results are doubtful; see the notes after them.", "structure": {"cell": {"a": 3.476, "c": 12.816}, "sites": [["Nb", "2b", 0, 1, 0.25], ["Se", "4f", "-1/3", "1/3", 0.1201]], "relaxed_in": "r²SCAN+rVV10", "starting_structure": "a calculated one from the Alexandria database"}, "values": {"log_moment_slope_with_log_volume": null, "hydrostatic_bulk_modulus_GPa": 34.0}, "measured": ["Measured: bulk modulus 41 GPa."], "ground_state": {"method": "r²SCAN+rVV10", "program": "dft", "energy_above_hull_meV_per_atom": 0, "magnetic_order": "ferromagnetic", "kind_of_order_is_decided_in_this_method": false}, "notes_on_the_results": {"notes": ["With 2% less and more volume (steps of 0.02 in ln V), and the shape and atoms relaxed, in the same magnetic order, the pressure changes by +0.77 and −0.59 GPa, which is a bulk modulus of 34.0 GPa. Each 1% of volume changes a by 0.13% and c by 0.75%.", "The integral of the spin density's size, which is 0.32 μB per atom, changes by −0.99% when squeezed and by +1.95% when stretched. Those make no single slope, as where the spin state changes. The squeezed side alone gives a d ln m/d ln V of 0.49 and the stretched side 0.98, and neither counts as a result.", "The remaining notes are on the crystal's structure and ground state.", "The magnetic order is undecided, since the lowest states are too close to rank with confidence."]}, "run_times": {"this_property": ["r²SCAN+rVV10 relaxation in a fixed cell, 8 runs (24 atoms, 180 k-points, spin-polarised): from 31 s (2 steps) to 3.2 min (3 steps) on 16 vCPUs, summing to 12 min."]}}